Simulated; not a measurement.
{"formula": "TaVMn2Ir2Al2", "space_group": "P-4m2", "property": "electric field gradients and quadrupole couplings", "method": {"name": "r²SCAN", "program": "dft", "known_error": "These runs use's own PAW data, which differ from the ground state's."}, "notes": ["The gradients are for atoms at rest. Vzz is the tensor's principal value of largest size. A coupling is the size of eQVzz/h, for the isotope's tabulated quadrupole moment Q (Stone, IAEA, INDC(NDS)-0833, 2021). A site's number counts its element's sites in the structure's order.", "Spin–orbit coupling is left out, which can move the gradients at and beside Ta and Ir. In our tests it moved some heavy elements' by next to nothing, and Bi's in Bi₂Se₃ by over half."], "caution": "Some of these results are doubtful; see the notes after them.", "values": {"sites": {"Ta": {"Vzz_1e21_V_per_m2": -1.02, "asymmetry": 0.0, "isotope": "181Ta", "quadrupole_coupling_size_MHz": 78.3, "highest_NQR_line_MHz": 16.8}, "V": {"Vzz_1e21_V_per_m2": 0.09, "asymmetry": 0.0, "isotope": "51V", "quadrupole_coupling_size_MHz": 0.11, "highest_NQR_line_MHz": 0.024}, "Mn": {"Vzz_1e21_V_per_m2": -0.85, "asymmetry": 0.97, "isotope": "55Mn", "quadrupole_coupling_size_MHz": 6.79, "highest_NQR_line_MHz": 1.81}, "Ir": {"Vzz_1e21_V_per_m2": -0.57, "asymmetry": 0.7, "Vzz_axis": "at right angles to c", "isotope": "191Ir", "quadrupole_coupling_size_MHz": 11.2, "highest_NQR_line_MHz": 6.03}, "Al1": {"Vzz_1e21_V_per_m2": 0.33, "asymmetry": 0.0, "isotope": "27Al", "quadrupole_coupling_size_MHz": 1.16, "highest_NQR_line_MHz": 0.347}, "Al2": {"Vzz_1e21_V_per_m2": -0.31, "asymmetry": 0.0, "isotope": "27Al", "quadrupole_coupling_size_MHz": 1.11, "highest_NQR_line_MHz": 0.334}}}, "structure": {"cell": {"a": 4.228, "c": 5.99}, "sites": [["Ta", "1a", 0, 0, 0], ["V", "1c", 0.5, 0.5, 0.5], ["Mn", "2g", 0, 0.5, 0.2603], ["Ir", "2g", 0, 0.5, 0.7443], ["Al", "1b", 0.5, 0.5, 0], ["Al", "1d", 0, 0, 0.5]], "relaxed_in": "r²SCAN", "starting_structure": "a calculated one from the Open Quantum Materials Database"}, "ground_state": {"method": "r²SCAN", "program": "dft", "energy_above_hull_meV_per_atom": 46, "magnetic_order": "none"}, "notes_on_the_results": {"notes": ["By Löwdin's projections in the DFT code, Ir's d orbitals hold 7.99 electrons, and dxy + dx²−y² − (dxz + dyz)/2 − dz² is +0.01, with z along the axis of Vzz. These counts move charge from anions to cations, so they compare only between sites with like neighbours, and to about 0.03 electron. A positive imbalance makes Vzz more positive, but uneven p orbitals, which aren't counted, often outweigh it.", "The gradient at Ir is less sure than the known error says.", "At Ta, V, Mn, Al1 and Al2, a coarser mesh of k-points may change the gradient by up to a quarter, or by 0.04 × 10²¹ V/m² where it is small.", "Where the asymmetry is near 1, Vzz's sign and axis say little.", "The remaining notes are on the crystal's structure and ground state.", "The ground state's bands, in r²SCAN, touch or overlap only slightly, and that functional can close a real gap."]}, "run_times": {"this_property": ["r²SCAN single point with electric field gradients (8 atoms, 3,528 k-points): 85 s on 4 vCPUs (Intel Xeon).", "r²SCAN single point with electric field gradients on a coarser k-mesh as a check (8 atoms, 1,694 k-points): 49 s on 4 vCPUs (Intel Xeon).", "r²SCAN single point (8 atoms, 810 k-points): 33 s on 4 vCPUs (Intel Xeon).", "Together these used 11 vCPU-minutes."]}}